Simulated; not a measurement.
{"formula": "C4H14Cl2N2OV", "space_group": "C2/c", "property": "Bader charges", "method": {"name": "r²SCAN+rVV10, with Bader's analysis of the density", "program": "our DFT code", "known_error": "In our tests on over 100 crystals, our DFT code's and VASP's mean charges of an element differed by 0.01 e in the median, and by about 0.3 e at most, in perchlorates, where our DFT code's match a calculation with all the electrons."}, "notes": ["Sites are numbered by element in the order of the structure's list, and are given only where an element's atoms differ by 0.05 e or more.", "A Bader charge is not an oxidation state: in a salt it's usually smaller, and in an alloy it also counts how the atoms share the space.", "Our own script averages the atoms' charges, and gives any maximum of the density on a bond between two like atoms of a non-metal or metalloid to those atoms.", "The remaining notes are on the crystal's structure and ground state.", "Without a U, the gap in r²SCAN+rVV10 of a compound with moments on an open d shell can be several times too narrow.", "r²SCAN+rVV10 can choose the wrong magnetic order, or give one to a crystal that really has none."], "caution": "The crystal's structure or ground state is in some doubt; see the notes after the results.", "structure": {"cell": {"a": 16.529, "b": 9.438, "c": 6.486, "beta": 113}, "sites": [["N", "8f", 0.097, 0.2094, 0.1127], ["H", "8f", 0.0648, 0.4226, 0.0218], ["H", "8f", 0.0649, 0.1786, 0.9498], ["H", "8f", 0.1541, 0.0072, 0.1941], ["H", "8f", 0.1527, 0.3965, 0.2853], ["H", "8f", 0.1695, 0.3702, 0.0328], ["H", "8f", 0.2196, 0.1345, 0.1254], ["H", "8f", 0.2093, 0.144, 0.3871], ["V", "4e", 0, 0.172, 0.25], ["C", "8f", 0.1227, 0.359, 0.1131], ["C", "8f", 0.1749, 0.1175, 0.2107], ["O", "4e", 0, 0.0041, 0.25], ["Cl", "8f", 0.0973, 0.2656, 0.5818]], "relaxed_in": "r²SCAN+rVV10", "starting_structure": "a measured one from the Crystallography Open Database"}, "values": {"mean_charges_e": {"N": -1.14, "H": 0.1, "V": 1.93, "C": 0.29, "O": -0.84, "Cl": -0.67}, "charges_of_unlike_sites_e": {"H1": 0.05, "H2": 0.43, "H3": 0.07, "H4": 0.04, "H5": 0.03, "H6": 0.02, "H7": 0.04}, "mean_basin_volumes_Å3": {"N": 10.0, "H": 6.3, "V": 8.8, "C": 9.3, "O": 16.2, "Cl": 30.9}}, "ground_state": {"method": "r²SCAN+rVV10", "program": "our DFT code", "energy_above_hull_meV_per_atom": 117, "magnetic_order": "ferromagnetic", "kind_of_order_is_decided_in_this_method": false}, "notes_on_the_results": {"notes": ["The remaining notes are on the crystal's structure and ground state.", "Its volume ends 5% smaller than in the measured structure from which it began. The calculation leaves out thermal and zero-point expansion.", "The magnetic order is undecided, since the lowest states are too close to rank with confidence.", "The gap depends on the order: in r²SCAN+rVV10 and on the same k-points, another state, with opposed spins and no net moment, has a gap that is 0.12 eV wider."]}, "run_times": {"this_property": ["Our DFT code, r²SCAN+rVV10 single point with Bader charges (48 atoms, 96 k-points, spin-polarised): 64 s on 16 vCPUs (AMD EPYC)."]}}